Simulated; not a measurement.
{"film": "amorphous In–Ga–Zn oxide (In:Ga:Zn = 2:1:2)", "defect": "two H in an oxygen vacancy", "method": "Plane-wave PAW DFT in VASP 6.6.1, with the potentials In_d, Ga_d_GW, Zn, O and H, at 450 eV, in a periodic amorphous cell of about 72 metal atoms, made self-consistent at the one k-point (¼, ¼, ¼). Each run begins with a rough one in PBEsol, which in a charged cell gives a BRMIX warning, as it starts from neutral atoms. Every run is a single point at a structure that r²SCAN relaxed in our DFT code, in a cell that a learned potential had quenched. A defect's structure is a minimum from a search about one site. It needn't be the lowest there, nor its charge the stable one. The cell has one defect for about 100 O, and a uniform background cancels any charge. Its O are matched to the perfect film's by the least movement, which also names any vacant site, and a distance from the defect is from the nearest of that site and its H. r²SCAN and LAK are meta-GGAs, and HSE06 is a screened hybrid. A quadrupole coupling, as NMR sees it, is C_Q = eQV_zz/h, where V_zz is the largest principal value in size of the electric field gradient at the nucleus, with the atoms at rest and no spin. η is that tensor's asymmetry, from 0 to 1, and near 1 the sign of C_Q means little. Q is 2.85783 for ²H, −25.58 for ¹⁷O, 772 for ¹¹⁵In, 107 for ⁷¹Ga and 122 for ⁶⁷Zn, in mb (Pyykkö, Mol. Phys. 116, 1328, 2018), the last good to 8%. The cores are frozen, so their polarisation is left out. The atoms described are any H, any hydroxyl's O, the nearest metal to any H on metal and, where electrons are trapped, the nearby metal or pair of metals whose spheres gain most s electrons in r²SCAN. Beside an H, those must also match the metals that hold the electrons in our DFT code. If that leaves no O or no metal, the most changed one is added, which is that within 4 Å whose 1s level the defect moves most, up or down. In, Ga and Zn count as bonded to O within 2.65, 2.35 and 2.5 Å, and to H within 2.45, 2.2 and 2.25, and H to O within 1.3.", "film's_making": "The film is modelled by 7 cubic, periodic and stoichiometric cells of 161 atoms, with no surface and no hydrogen of their own. A learned potential cooled each from a melt, at 10 K/ps from 1,900 to 700 K, at no pressure. 1 more of this film's cells was dropped for beginning to crystallise. r²SCAN relaxed the cells to zero pressure, though a cube keeps a shear stress of about 1 GPa, and aged them: it put a vacancy (neutral, and +2) or a proton at each O, or a hydride beside each metal atom, relaxed, undid that and relaxed again, and kept any form that was over 0.04 eV lower with no O–O or metal–metal bond. A wider search can still find lower ones. A sputtered or ALD film isn't made so, and its structure may differ.", "known_errors": "Against PySCF's r²SCAN with all electrons in 11 small molecules, the gradients at In, Ga and Zn were on average 10 to 12% too small with the usual potentials, and 2 to 4% with semicore ones, which free the next s and p shells. With either they were about 4% too small at O, and 3% too large at H. In four cells of amorphous InGaZnO₄, semicore potentials raised In's by 10%, Ga's by 9% and Zn's by 4%. No value here is corrected for that. In five defects' cells with the usual potentials, a cutoff of 600 eV or four k-points moved an element's in r²SCAN by under 1% on average. No larger cell was tried, and no second code has repeated a film.", "lab_check": "Against seven measured couplings of Zn, Ga and O in crystalline oxides and hydroxides, r²SCAN's median miss was 20%, which misses our bar of 15%, LAK's 20% and HSE06's 18%. r²SCAN's were 20 to 26% too small at three Ga, 43% at the one Zn, and up to 17% too large at three O. With semicore potentials, which we tried afterwards, its median miss was 18%. We found none at In or H, or in a film.", "series": "Quadrupole couplings: pairs of H in oxygen vacancies in amorphous In–Ga–Zn oxide (In:Ga:Zn = 2:1:2)", "cell": {"name": "cell 6, site 87", "atoms_with_no_defect": "In28 Ga14 Zn28 O91", "side_Å": 12.82, "film's_density_g/cm³": 6.03}, "charge": "0", "hydrogen_is": "two H on metals", "metals_about_the_vacant_site_in_the_perfect_film": "In3Zn", "atoms_within_4_Å_of_the_defect_or_described_below,_by_their_numbers_in_this_cell,_xyz_in_Å": "the vacant site: 0.05 -0.69 0.07; H 160: 0.00 0.00 0.00; H 161: 0.57 -2.18 -0.52; Zn 46: -0.50 1.04 1.17; In 0: 1.48 -0.72 -1.31; In 14: 0.17 -2.65 1.35; In 12: -2.10 -0.77 -0.45; Zn 69: -0.48 -3.80 -1.86; O 145: -0.31 -4.46 0.03; O 93: -1.86 -2.08 1.14; O 137: 3.01 -2.31 -1.58; O 79: 2.16 -1.68 1.58; O 156: -2.40 1.19 0.43; O 128: -1.86 -2.45 -1.73; O 89: 1.14 1.26 -2.15; O 141: 0.65 -1.34 -3.23; O 152: 0.77 2.48 1.40; O 94: -1.92 0.45 -2.33; O 76: -1.29 0.56 2.90; Ga 35: -0.61 1.74 -2.66; Zn 57: 2.12 -2.89 -3.29; O 120: -0.82 2.97 -1.30; O 88: 3.30 0.31 -0.67; O 70: 0.87 -4.44 -3.06; O 138: -0.23 -1.85 3.33; Zn 55: 3.46 -0.31 1.24; O 142: 1.18 -4.45 2.35; In 15: 1.14 -5.77 0.78; In 10: -1.78 -1.47 -3.54", "nuclei": [{"nucleus": "²H of atom 160", "is": "an H on metal", "neighbours_(and_how_many_O_each_metal_has)": "Zn at 1.64 Å (3 O), In at 2.10 Å (4 O), In at 2.28 Å (5 O); nearest O at 2.71 and 2.74 Å", "C_Q_MHz": {"r²SCAN": 0.058, "LAK": 0.061, "HSE06": 0.06}, "η": {"r²SCAN": 0.32, "LAK": 0.33, "HSE06": 0.33}}, {"nucleus": "²H of atom 161", "is": "an H on metal", "neighbours_(and_how_many_O_each_metal_has)": "In at 1.89 Å (4 O), In at 1.96 Å (5 O); nearest O at 2.51 and 2.66 Å", "C_Q_MHz": {"r²SCAN": 0.05, "LAK": 0.052, "HSE06": 0.052}, "η": {"r²SCAN": 0.38, "LAK": 0.38, "HSE06": 0.39}}, {"nucleus": "¹⁷O of atom 137", "is": "the most changed O within 4 Å", "neighbours_(and_how_many_O_each_metal_has)": "Zn at 2.01 Å (5 O), In at 2.20 Å (6 O), In at 2.21 Å (6 O), In at 2.22 Å (4 O)", "from_the_defect_Å": 2.66, "in_the_perfect_film": "Zn at 1.99 Å (5 O), In at 2.18 Å (5 O), In at 2.24 Å (5 O), In at 2.26 Å (6 O)", "moved_from_there_Å": 0.14, "in_the_perfect_film_in_r²SCAN": {"C_Q_MHz": -2.4, "η": 0.61}, "C_Q_MHz": {"r²SCAN": 3.15, "LAK": 2.92, "HSE06": 3.32}, "η": {"r²SCAN": 0.63, "LAK": 0.66, "HSE06": 0.65}}, {"nucleus": "⁶⁷Zn of atom 46", "is": "the nearest metal to an H on metal", "neighbours": "O at 1.93, 1.96 and 2.05 Å; H at 1.64 Å; nearest metal In at 2.91 Å", "from_the_defect_Å": 1.64, "in_the_perfect_film": "O at 1.93, 1.97, 2.01 and 2.02 Å; nearest metal In at 2.92 Å", "moved_from_there_Å": 0.11, "in_the_perfect_film_in_r²SCAN": {"C_Q_MHz": 16.5, "η": 0.73}, "C_Q_MHz": {"r²SCAN": 23.4, "LAK": 23.8, "HSE06": 23.8}, "η": {"r²SCAN": 0.09, "LAK": 0.09, "HSE06": 0.09}}, {"nucleus": "¹¹⁵In of atom 0", "is": "the nearest metal to an H on metal", "neighbours": "O at 2.18, 2.18, 2.19 and 2.22 Å; H at 1.89 and 2.10 Å; nearest metal Zn at 3.00 Å", "from_the_defect_Å": 1.89, "in_the_perfect_film": "O at 2.08, 2.15, 2.15, 2.18 and 2.19 Å; nearest metal Zn at 3.05 Å", "moved_from_there_Å": 0.15, "in_the_perfect_film_in_r²SCAN": {"C_Q_MHz": -54, "η": 0.65}, "C_Q_MHz": {"r²SCAN": -171, "LAK": -171, "HSE06": -177}, "η": {"r²SCAN": 0.82, "LAK": 0.82, "HSE06": 0.84}}], "other_atoms_within_4_Å": {"columns": "the atom (and its neighbours), its distance from the defect in Å, C_Q in MHz in the perfect film in r²SCAN, the same here in r²SCAN, LAK and HSE06, and η here in r²SCAN", "rows": ["In 14 (5 O and 1 H, was 6 O) 1.96 -143 204 200 214 0.15", "In 12 (5 O and 1 H, was 6 O) 2.22 93 187 188 200 0.37", "Zn 69 (4 O) 2.36 -25.7 -22.7 -23.1 -23.5 0.62", "O 145 (In3Zn) 2.51 2.53 1.95 1.73 2.14 0.75", "O 93 (In3) 2.59 2.95 4.18 3.86 4.40 0.15", "O 79 (In2Zn) 2.67 5.64 6.05 5.55 6.35 0.36", "O 156 (In3Zn) 2.71 -2.43 -2.49 -2.33 -2.67 0.20", "O 128 (In2Zn) 2.73 2.85 2.92 2.64 3.11 0.47", "O 89 (In2Ga) 2.74 -2.80 3.43 3.16 3.66 0.66", "O 141 (In2GaZn) 2.84 -3.58 -3.63 -3.44 -3.81 0.78", "O 152 (InGaZn2) 2.95 -2.19 -2.54 -2.41 -2.68 0.50", "O 94 (In3Ga) 3.05 -4.46 -4.01 -3.83 -4.14 0.66", "O 76 (In2GaZn) 3.22 3.64 3.65 3.48 3.79 0.67", "Ga 35 (4 O) 3.23 -14.1 -12.2 -12.2 -12.7 0.55", "Zn 57 (5 O) 3.25 -18.9 -16.0 -16.4 -16.7 0.95", "O 120 (In2Ga) 3.34 4.79 5.20 4.88 5.43 0.41", "O 88 (In2Zn2) 3.38 1.64 2.20 2.16 2.28 0.96", "O 70 (In2Zn2) 3.42 2.31 2.29 2.18 2.40 0.71", "O 138 (In2GaZn) 3.46 -1.97 -2.18 -2.10 -2.27 0.11", "Zn 55 (4 O) 3.62 -15.8 -16.6 -16.9 -17.5 0.86", "O 142 (In3Zn) 3.71 2.18 2.15 2.03 2.22 0.23", "In 15 (4 O) 3.86 -245 -224 -220 -239 0.87", "In 10 (6 O) 3.89 -310 -312 -310 -326 0.46"]}, "run_times": ["r²SCAN ground state, with core levels and field gradients, in VASP, 2 runs (161 to 162 atoms): 481 to 863 s each on 16 vCPUs (Intel Xeon).", "LAK ground state, with core levels and field gradients, in VASP (162 atoms): 916 s on 16 vCPUs (AMD EPYC).", "HSE06 ground state, with core levels and field gradients, in VASP (162 atoms): 3,215 s on 16 vCPUs (AMD EPYC)."]}